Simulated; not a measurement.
{"formula": "Tl2VCl3F", "space_group": "Immm", "property": "magnetic ground state among collinear orders", "method": {"name": "r²SCAN+U+rVV10 (U = 1 eV on V)", "program": "dft", "known_error": "On oxides and halides with a U in our tests, it told rightly whether a magnet has a net moment or is an antiferromagnet in 158 of 184, missed measured ordered moments by 0.3 μB on average, and gave an order to 10 of 11 that really have none. Its competing phases and elements may have used any of our builds. Put on one zero, their energies agreed within 0.13 meV per atom in nine of ten, but about one magnetic run in fifty ended in another state."}, "notes": ["The moments are spins alone, and a site's is that within a sphere whose radius is about 0.4 of its atom's shortest bond.", "The values with spin–orbit coupling rest on a further run, with no atom moved and the spins started along c. All the others leave it out.", "In our tests on five chlorides and bromides, the gap in r²SCAN with a U was up to 1.5 eV too narrow. We have tested no fluoride, whose gap may be several eV too narrow.", "With spin–orbit coupling a gap in r²SCAN+U+rVV10 is usually too narrow, so it needn't be nearer the real one than the gap without."], "caution": "Some of these results are doubtful; see the notes after them.", "values": {"magnetic_order": "antiferromagnetic", "kind_of_order_is_decided_in_this_method": true, "net_moment_μB_per_formula_unit": 0.0, "site_moments_μB": {"V": [2.19, -2.19]}, "with_spin_orbit": {"sizes_of_spin_moments_μB": {"V": 2.19}}, "without_it_on_the_same_k_points": {"sizes_of_spin_moments_μB": {"V": 2.19}}, "list_of_orders": [{"order": "the ground state's order (spins opposed in all of the V–V pairs at 4.11 Å, all at 5.02 Å and half at 8.77 Å)", "energy_meV_per_magnetic_atom": -26}, {"order": "spins opposed in none of the V–V pairs at 4.11 Å, all at 5.02 Å and half at 8.77 Å", "energy_meV_per_magnetic_atom": -13.2}, {"order": "spins opposed in all of the V–V pairs at 4.11 Å, none at 5.02 Å and half at 8.77 Å", "energy_meV_per_magnetic_atom": -12.4}, {"order": "spins opposed in none of the V–V pairs at 4.11 Å, none at 5.02 Å and all at 8.77 Å", "energy_meV_per_magnetic_atom": -0.2}, {"order": "parallel spins", "energy_meV_per_magnetic_atom": 0}]}, "structure": {"cell": {"a": 4.098, "b": 5.006, "c": 16.327}, "sites": [["Tl", "4i", 0, 0, 0.3518], ["V", "2a", 0, 0, 0], ["Cl", "2d", 0.5, 0, 0.5], ["Cl", "4i", 0, 0, 0.1544], ["F", "2b", 0, 0.5, 0.5]], "relaxed_in": "r²SCAN+U+rVV10 (U = 1 eV on V)", "starting_structure": "a calculated one from the Alexandria database"}, "ground_state": {"method": "r²SCAN+U+rVV10", "program": "dft", "energy_above_hull_meV_per_atom": 27}, "notes_on_the_results": {"notes": ["By their coarse meshes of k-points, the list's energies can be several meV off.", "In a separate calculation of its elastic constants at 0 K, a strain lowered the structure's energy, so it came out mechanically unstable. These values are for it undistorted.", "Spins are opposed in all of the V–V pairs at 4.10 Å and in all at 5.01 Å. The spins form alternating (110) layers, 3.2 Å apart. The pairs that Cl or F bridges at over 140° are V–F–V at 4.10 Å (180°), all opposed; and V–Cl–V at 5.01 Å (180°), all opposed.", "This is the lowest state found from six collinear starts. The list's distances and energies, per V, are from rougher runs with fewer k-points, on the structure relaxed from parallel spins. With the two compared states relaxed and with the full k-points, this state lies 26 meV per V below parallel spins. The list leaves out the state without moments, which lies at +2727."]}}